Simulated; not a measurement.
{"formula": "Co2TaTe2", "space_group": "Pnma", "property": "orbital make-up of the electronic states", "method": {"name": "r²SCAN+rVV10, with Löwdin's projections of the states", "program": "our DFT code", "known_error": "In our tests on 61 crystals, our DFT code and VASP agreed within 0.05 eV on a centre and 1 point on a share nine times in ten, but another choice of orbitals often changes a share by 10 to 60% of itself, and typically moves a centre by 0.1 eV, or by 0.3 for an early metal's d and 0.7 for a metal's p."}, "notes": ["Our DFT code projects the states on free atoms' orbitals, made orthogonal by Löwdin's method, and our own script averages over energy, so counts and shares are approximate.", "A shell's centre is the mean energy of the middle 80% of its filled states, over all its element's atoms, and its marks are the means around their 10% and 90% points. Its count includes its share of the bonds, so a formally empty shell has one too.", "Energies are from the Fermi level, and states are counted down to −12 eV, or −17 for Ta 5d, Te 5s and Te 5p. A shell may have gaps between its marks, so its centre is a mean and needn't be a level. Weight in a distant band can pull a mark far out, and the centre too.", "Densities of states are of both spins, and are converged to about 5%, except beside narrow peaks and in dips. Those at the Fermi level are averaged over about 0.1 eV, so beside a steep edge they take in its tail.", "The rest of the states lies in shells that aren't named, such as most elements' outer s, or in no orbital, as between the atoms. Most metals' empty p shells aren't projected on, so their neighbours' counts and shares take in part of that weight.", "These states are calculated without spin–orbit coupling, which would split Ta 5d and Te 5p.", "The remaining notes are on the crystal's structure and ground state.", "r²SCAN+rVV10 can give a metal moments that are too large, or that the real one lacks, and can choose the wrong order.", "r²SCAN puts the magnetic metals Cr, Fe and Co too low in energy beside many of their compounds, so this crystal's energy above the hull may be too high."], "structure": {"cell": {"a": 18.21, "b": 6.601, "c": 6.58}, "sites": [["Co", "8d", 0.1844, 0.0345, 0.0409], ["Co", "8d", 0.1845, 0.0355, 0.6552], ["Ta", "4c", 0.2342, 0.25, 0.3477], ["Ta", "4c", 0.2775, 0.25, 0.8484], ["Te", "4c", 0.0893, 0.25, 0.8491], ["Te", "4c", 0.3887, 0.25, 0.346], ["Te", "8d", 0.0978, 0.006, 0.3482]], "relaxed_in": "r²SCAN+rVV10", "starting_structure": "a calculated one from the Materials Project"}, "values": {"filled_shells": {"Co 3d": {"electrons_per_atom": 7.8, "centre_eV": -2.3, "lower_mark_eV": -4.2, "upper_mark_eV": -0.8}, "Ta 5d": {"electrons_per_atom": 4.1, "centre_eV": -3.06, "lower_mark_eV": -5.9, "upper_mark_eV": -1.0}, "Te 5s": {"electrons_per_atom": 1.9, "centre_eV": -11.83, "lower_mark_eV": -13.4, "upper_mark_eV": -6.2}, "Te 5p": {"electrons_per_atom": 4.2, "centre_eV": -3.76, "lower_mark_eV": -6.3, "upper_mark_eV": -1.1}}, "states_at_the_fermi_level_per_eV_per_atom": 0.29, "mean_states_per_eV_per_atom_in_ranges_from_the_fermi_level": {"−1.5 to 0 eV": 0.88, "−0.3 to 0 eV": 0.3, "0 to 0.3 eV": 0.42, "0 to 1.5 eV": 0.57}, "shares_at_the_fermi_level_percent": {"Co 3d": 44, "Te 5p": 30, "Ta 5d": 19, "Te 5s": 1, "the rest": 5}, "states_at_the_fermi_level_per_eV_per_atom_of_its_element": {"Co 3d": 0.33, "Ta 5d": 0.28, "Te 5s": 0.008, "Te 5p": 0.22}}, "ground_state": {"method": "r²SCAN+rVV10", "program": "our DFT code", "energy_above_hull_meV_per_atom": 52, "magnetic_order": "antiferromagnetic"}, "notes_on_the_results": {"notes": ["Within 1.5 eV of the Fermi level the density of states, per eV and atom and averaged over about 0.1 eV, is highest (1.47) at −1.25 eV. Within 1.5 eV of the Fermi level it is lowest (0.19) at +0.65 eV."]}, "run_times": {"this_property": ["Our DFT code, r²SCAN+rVV10 single point with density of states (40 atoms, 108 k-points, 400-point k-mesh for the density of states, spin-polarised): 24 min on 16 vCPUs (AMD EPYC)."]}}